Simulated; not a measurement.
{"formula": "GeVO4", "space_group": "I4_1md", "property": "electronic permittivity and Born charges", "method": {"name": "HSE06 perturbation theory, with the ions held, on the structure from r²SCAN+U (U = 1 eV on V), in its magnetic order and averaged over that order's domains", "program": "dft", "known_error": "In our tests of HSE06 on 15 magnetic insulators, beside four in which it gave no value or didn't finish, the electronic permittivity was typically 6% from the measured one, and no crystal's mean error was much over 10%, except in two compounds of Eu, whose values were 20 and 51% too high."}, "notes": ["The indices and the reflectance, at normal incidence, hold well below the gap and above the vibrations, and the polarisability is by Clausius and Mossotti's relation. A single permittivity is a mean over directions, and the single index and the reflectance follow from the mean electronic permittivity. The principal indices are listed lowest first, and the birefringence is their spread.", "Tensors have x along a and y in the plane of a and b, and a Born tensor is that of the atom at its site's listed position, with a row for each direction of the field. An element's sites are numbered in the structure's order.", "The structure's stability wasn't tested in HSE06.", "The remaining notes are on the crystal's structure and ground state.", "r²SCAN+U can choose the wrong magnetic order, or give one to a crystal that really has none.", "A U can give moments to a compound with one d electron that really has none, as it does the metal SrVO₃, and VO₂, whose ions really pair."], "caution": "Some of these results are doubtful; see the notes after them.", "structure": {"cell": {"a": 6.237, "c": 5.897}, "sites": [["Ge", "4a", 0, 0, 0], ["V", "4a", 0, 0, 0.4977], ["O", "8b", 0, 0.1944, 0.2452], ["O", "8b", 0, 0.1993, 0.7611]], "relaxed_in": "r²SCAN+U (U = 1 eV on V)", "starting_structure": "a calculated one from the Alexandria database"}, "values": {"electronic_permittivity": 5.57, "refractive_index": 2.36, "principal_refractive_indices": [2.347, 2.347, 2.388], "birefringence": 0.042, "reflectance_below_the_gap": 0.164, "electronic_polarisability_Å3_per_formula_unit": 8.27, "electronic_permittivity_tensor": [[5.51, 0, 0], [0, 5.51, 0], [0, 0, 5.7]], "born_charges_e": [{"site": "Ge", "mean": 4.76, "tensor": [[5.16, 0, 0], [0, 3.98, 0], [0, 0, 5.15]]}, {"site": "V", "mean": 5.89, "tensor": [[7.39, 0, 0], [0, 4.76, 0], [0, 0, 5.51]]}, {"site": "O1", "mean": -2.33, "tensor": [[-1.43, 0, 0], [0, -2.92, 0.58], [0, 0.59, -2.63]]}, {"site": "O2", "mean": -3.0, "tensor": [[-1.43, 0, 0], [0, -4.86, -0.26], [0, -0.37, -2.7]]}]}, "ground_state": {"method": "r²SCAN+U", "program": "dft", "energy_above_hull_meV_per_atom": 0, "magnetic_order": "antiferromagnetic"}, "notes_on_the_results": {"notes": ["The field's k-mesh was a little too coarse. So HSE06's response is corrected by half of the change that PBEsol+U shows from that mesh to a converged one, since HSE06's electronic permittivity changed by about that share in our tests. Uncorrected, the mean electronic permittivity is 5.49.", "Where the gap without exact exchange is narrow or closed, as it is here, HSE06's electronic permittivity can be far off."]}, "run_times": {"this_property": ["HSE06 single point (24 atoms, 18 k-points, spin-polarised): 3.4 min on 16 vCPUs (AMD EPYC).", "HSE06 DFPT permittivity and Born charges with their ground state (24 atoms, 18 k-points, spin-polarised): 40 min on 16 vCPUs (AMD EPYC).", "PBEsol+U single point, 4 runs (24 atoms, spin-polarised): from 19 s to 24 s (both of those: 48 k-points) on 4 vCPUs (AMD EPYC), summing to 85 s.", "PBEsol+U single point (24 atoms, 192 k-points, spin-polarised): 28 s on 16 vCPUs (AMD EPYC).", "PBEsol+U search for the lowest filling of the orbitals, 2 runs (24 atoms, 16 k-points, spin-polarised, light settings): 13 to 27 s each on 4 vCPUs (AMD EPYC).", "PBEsol+U single point with band energies, 2 runs (24 atoms, 192 k-points, spin-polarised): 32 s (bands at 36 k-points) and 49 s (bands at 87 k-points) on 16 vCPUs (AMD EPYC).", "PBEsol+U DFPT permittivity and Born charges with their ground state, 2 runs (24 atoms, spin-polarised): 77 s (18 k-points) and 7.8 min (96 k-points, 384-point k-mesh for the field's response in a reduced basis) on 16 vCPUs (AMD EPYC).", "Together these used 14 vCPU-hours."]}}